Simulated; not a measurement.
{"material": "amorphous Ti₁O₁.₂₂N₀.₅₂ on Ge", "family": "amorphous insulators on silicon, germanium and other cubic channels", "design": {"channel": "Ge", "host": "Ti", "guest": null, "share": 0.5, "nitrogen": 0.3}, "what": "one periodic stack of amorphous Ti₁O₁.₂₂N₀.₅₂ and Ge(001), with two interfaces", "formula": "Ti49Ge88N30O69", "method": "A stack is periodic, with two abrupt interfaces on Ge(001), and has no native oxide, interlayer, hydrogen or fixed charge. The insulator has just enough extra anions to take the electrons of the faces' cut bonds. The insulator was melted and quenched between the faces by the learned potential PET-MAD, with every mass set to 25 u, under restraints that keep the channel whole, its back bonds free of anions, the anions apart and the film unpolarised. Then r²SCAN relaxed it for up to about eight steps at one k-point, with the channel's inner planes held, and lined up the two sides by the potentials at their atoms. The insulator's edges are medians over 6 cells of the glass alone, which PET-MAD quenched and r²SCAN relaxed. They are from PBE0 with 1/ε∞ of exact exchange, in one snapshot of PET-MAD's zero-point and 300 K vibrations. The channel's edges are HSE06's at r²SCAN's lattice, with the valence edge raised as spin–orbit coupling raises r²SCAN's. The code is our DFT code, but for the channel's lattice and spin–orbit shift and the glass's ε∞, which are VASP's.", "check_against_measurements": {"summary": "This method failed its check, against internal photoemission from one group on 12 channels and photoemission from seven groups on silicon. Between channels, a change in the insulator's conduction edge over the channel's valence edge was 0.68 eV off (root mean square), where 0.5 was allowed and predicting no change gives 0.70. A change of insulator was 0.69 eV off for electrons, against 0.64, and 0.87 for holes, against 0.92. Without silica, both were about twice as far off as predicting no change. Against internal photoemission, the conduction edges of insulators other than silica lay 0.5 eV too low on silicon, on average, and 0.5 eV too high on germanium. Barriers for holes were 0.7 eV too high on average, and Al₂O₃'s and HfO₂'s on silicon 0.9 to 2.3 eV too high. Nine of the alloy channels weren't compared, SiGe among them. The channel's gap, which the barrier for electrons subtracts, is unchecked, as are the density, the permittivity and the bonds.", "properties": {}}, "caveats": ["The potential feels no long-range field, and it sets where the ions near the interface end up, and so the interface's dipole. Melting eight pairs again in r²SCAN moved their mean barriers by up to 0.7 eV, and the standard errors leave that out.", "A stack has a gap if r²SCAN gives it over 0.3 eV at its one k-point. The others are averaged in, and the mean is unsound if they are the majority.", "By our own rule, a cell is partly crystallised if its cations' strongest Bragg peak is over half a perfect crystal's. Glassy ones have 0.15 to 0.4 of it, and some lie between.", "The hybrid's gaps of these glasses can miss those of real films by about 2 eV either way. Silica's is 9.9 eV against a measured 8.9 (Afanas'ev and Stesmans, 2000)."], "this_stack": {"electron_barrier_ev": 0.777, "hole_barrier_ev": 1.692, "r2scan_gap_at_one_k_point_ev": 0.835}, "mean_of_all_stacks": {"electron_barrier_ev": 0.799, "hole_barrier_ev": 1.669, "percent_with_a_gap": 90.0}, "partly_crystallised": false, "strongest_bragg_peak_of_the_cations": 0.171, "mean_atom_of_the_channel_faces": {"bonds_to_insulator_anions": 2.0, "bonds_to_insulator_cations": 0.188, "bonds_along_the_face": 0.0, "share_with_under_four_bonds": 0.0}, "largest_force_left_ev_angstrom": 0.125, "quench_ps": 14.1, "structure_from_learned_potential": {"lattice_angstrom": [[11.361, 0.0, 0.0], [0.0, 11.361, 0.0], [0.0, 0.0, 30.935]], "sites_fractional": [["Ge", 0.9699, 0.0119, 0.472], ["Ge", 0.2776, 0.291, 0.4583], ["Ge", 0.9797, 0.5138, 0.4543], ["Ge", 0.2809, 0.7849, 0.4572], ["Ge", 0.4966, 0.0098, 0.4486], ["Ge", 0.6952, 0.2073, 0.4611], ["Ge", 0.4881, 0.4951, 0.4522], ["Ge", 0.7123, 0.7015, 0.4608], ["Ge", 0.1208, 0.3835, 0.4155], ["Ge", 0.3623, 0.1355, 0.4097], ["Ge", 0.1132, 0.8907, 0.4213], ["Ge", 0.374, 0.6331, 0.4099], ["Ge", 0.6183, 0.366, 0.4122], ["Ge", 0.8644, 0.1297, 0.4169], ["Ge", 0.6265, 0.8668, 0.4139], ["Ge", 0.8621, 0.6321, 0.408], ["Ge", 0.9975, 0.2512, 0.3703], ["Ge", 0.2401, 0.9991, 0.3688], ["Ge", 0.0023, 0.7579, 0.3696], ["Ge", 0.2459, 0.5026, 0.3676], ["Ge", 0.4974, 0.2474, 0.3651], ["Ge", 0.7522, 0.9971, 0.369], ["Ge", 0.5022, 0.7521, 0.3657], ["Ge", 0.7448, 0.4939, 0.3667], ["Ge", 0.125, 0.125, 0.3213], ["Ge", 0.375, 0.375, 0.3213], ["Ge", 0.125, 0.625, 0.3213], ["Ge", 0.375, 0.875, 0.3213], ["Ge", 0.625, 0.125, 0.3213], ["Ge", 0.875, 0.375, 0.3213], ["Ge", 0.625, 0.625, 0.3213], ["Ge", 0.875, 0.875, 0.3213], ["Ge", 0.0, 0.0, 0.2754], ["Ge", 0.25, 0.25, 0.2754], ["Ge", 0.0, 0.5, 0.2754], ["Ge", 0.25, 0.75, 0.2754], ["Ge", 0.5, 0.0, 0.2754], ["Ge", 0.75, 0.25, 0.2754], ["Ge", 0.5, 0.5, 0.2754], ["Ge", 0.75, 0.75, 0.2754], ["Ge", 0.125, 0.375, 0.2295], ["Ge", 0.375, 0.125, 0.2295], ["Ge", 0.125, 0.875, 0.2295], ["Ge", 0.375, 0.625, 0.2295], ["Ge", 0.625, 0.375, 0.2295], ["Ge", 0.875, 0.125, 0.2295], ["Ge", 0.625, 0.875, 0.2295], ["Ge", 0.875, 0.625, 0.2295], ["Ge", 0.0, 0.25, 0.1836], ["Ge", 0.25, 0.0, 0.1836], ["Ge", 0.0, 0.75, 0.1836], ["Ge", 0.25, 0.5, 0.1836], ["Ge", 0.5, 0.25, 0.1836], ["Ge", 0.75, 0.0, 0.1836], ["Ge", 0.5, 0.75, 0.1836], ["Ge", 0.75, 0.5, 0.1836], ["Ge", 0.125, 0.125, 0.1377], ["Ge", 0.375, 0.375, 0.1377], ["Ge", 0.125, 0.625, 0.1377], ["Ge", 0.375, 0.875, 0.1377], ["Ge", 0.625, 0.125, 0.1377], ["Ge", 0.875, 0.375, 0.1377], ["Ge", 0.625, 0.625, 0.1377], ["Ge", 0.875, 0.875, 0.1377], ["Ge", 0.0001, 0.0004, 0.0909], ["Ge", 0.2551, 0.2497, 0.0892], ["Ge", 0.0099, 0.4925, 0.0928], ["Ge", 0.2536, 0.7451, 0.0916], ["Ge", 0.5109, 0.9974, 0.091], ["Ge", 0.7492, 0.25, 0.0918], ["Ge", 0.4984, 0.5009, 0.088], ["Ge", 0.7496, 0.751, 0.0908], ["Ge", 0.133, 0.3769, 0.0415], ["Ge", 0.3993, 0.135, 0.0465], ["Ge", 0.1316, 0.8751, 0.0485], ["Ge", 0.3728, 0.627, 0.0395], ["Ge", 0.6318, 0.377, 0.0441], ["Ge", 0.8711, 0.1227, 0.0456], ["Ge", 0.6319, 0.8744, 0.0408], ["Ge", 0.8874, 0.6255, 0.0527], ["Ge", 0.9789, 0.2662, 0.002], ["Ge", 0.2841, 0.9856, 0.011], ["Ge", 0.0164, 0.7366, 0.0053], ["Ge", 0.222, 0.5299, 0.9905], ["Ge", 0.5366, 0.2388, 0.9931], ["Ge", 0.7425, 0.0172, 0.9928], ["Ge", 0.4775, 0.779, 0.9952], ["Ge", 0.7825, 0.494, 0.0059], ["N", 0.8791, 0.3866, 0.9797], ["O", 0.7116, 0.041, 0.8544], ["Ti", 0.1515, 0.1456, 0.9314], ["O", 0.2563, 0.4954, 0.9361], ["Ti", 0.1432, 0.324, 0.7128], ["O", 0.2917, 0.6547, 0.6284], ["O", 0.7521, 0.2326, 0.5155], ["O", 0.8785, 0.3598, 0.7968], ["N", 0.6257, 0.7488, 0.7829], ["O", 0.9882, 0.1665, 0.5968], ["N", 0.975, 0.59, 0.8161], ["O", 0.1311, 0.5723, 0.5755], ["Ti", 0.9494, 0.4464, 0.8435], ["O", 0.9283, 0.2026, 0.8599], ["O", 0.6219, 0.1156, 0.605], ["O", 0.5009, 0.7699, 0.6393], ["O", 0.8087, 0.1212, 0.6546], ["N", 0.7581, 0.7207, 0.5195], ["Ti", 0.3518, 0.4404, 0.7085], ["N", 0.5509, 0.2916, 0.8585], ["Ti", 0.9651, 0.2092, 0.798], ["O", 0.8182, 0.4273, 0.8797], ["O", 0.7843, 0.5669, 0.6574], ["N", 0.1455, 0.6789, 0.7649], ["O", 0.2509, 0.4437, 0.7594], ["O", 0.604, 0.5204, 0.8938], ["Ti", 0.6444, 0.1885, 0.6592], ["Ti", 0.7505, 0.3358, 0.757], ["N", 0.0009, 0.2062, 0.9461], ["O", 0.1043, 0.3692, 0.8333], ["Ti", 0.6407, 0.3604, 0.9], ["Ti", 0.9356, 0.2363, 0.6437], ["N", 0.5952, 0.5894, 0.6034], ["N", 0.5429, 0.8837, 0.8458], ["Ti", 0.5631, 0.5869, 0.7483], ["O", 0.8547, 0.1601, 0.7561], ["O", 0.3497, 0.7781, 0.7871], ["Ti", 0.488, 0.8602, 0.7855], ["O", 0.9882, 0.0434, 0.8014], ["Ti", 0.6598, 0.7065, 0.6413], ["O", 0.0336, 0.4374, 0.9009], ["O", 0.8437, 0.9293, 0.4903], ["O", 0.6472, 0.7054, 0.701], ["Ti", 0.1011, 0.6961, 0.8355], ["Ti", 0.9054, 0.3344, 0.9227], ["O", 0.3317, 0.3637, 0.8492], ["O", 0.611, 0.2958, 0.7771], ["Ti", 0.768, 0.8826, 0.5402], ["N", 0.5064, 0.0406, 0.7888], ["O", 0.9929, 0.3276, 0.537], ["Ti", 0.8256, 0.0979, 0.8904], ["Ti", 0.5655, 0.1324, 0.5497], ["N", 0.3622, 0.62, 0.7214], ["Ti", 0.9871, 0.823, 0.6901], ["N", 0.3923, 0.484, 0.5813], ["O", 0.2119, 0.333, 0.585], ["Ti", 0.3101, 0.6038, 0.7764], ["Ti", 0.0089, 0.5953, 0.7563], ["O", 0.937, 0.9683, 0.8764], ["N", 0.2322, 0.2378, 0.5109], ["O", 0.753, 0.3077, 0.6958], ["Ti", 0.0945, 0.9962, 0.8475], ["O", 0.0177, 0.7488, 0.8822], ["O", 0.8008, 0.9919, 0.94], ["O", 0.1825, 0.1334, 0.832], ["N", 0.3776, 0.4076, 0.4825], ["O", 0.7099, 0.4526, 0.5524], ["O", 0.9999, 0.459, 0.7185], ["Ti", 0.5656, 0.4143, 0.5879], ["N", 0.2221, 0.4709, 0.6708], ["Ti", 0.6758, 0.4522, 0.681], ["Ti", 0.4792, 0.3555, 0.8082], ["O", 0.2103, 0.5863, 0.8512], ["Ti", 0.8982, 0.8316, 0.9082], ["Ti", 0.2174, 0.2699, 0.8058], ["Ti", 0.3187, 0.0026, 0.5962], ["Ti", 0.2188, 0.6573, 0.6829], ["Ti", 0.022, 0.9788, 0.5796], ["O", 0.7367, 0.5884, 0.9636], ["O", 0.1742, 0.06, 0.5839], ["O", 0.2994, 0.2811, 0.7044], ["Ti", 0.8278, 0.9575, 0.6395], ["O", 0.1449, 0.8639, 0.8198], ["O", 0.9435, 0.3977, 0.6318], ["N", 0.4965, 0.711, 0.5418], ["N", 0.7014, 0.4899, 0.7423], ["O", 0.0243, 0.6145, 0.4951], ["O", 0.3755, 0.0017, 0.65], ["O", 0.1521, 0.0085, 0.9019], ["Ti", 0.8386, 0.3637, 0.5279], ["N", 0.0455, 0.6619, 0.6704], ["O", 0.5379, 0.1453, 0.6992], ["O", 0.2421, 0.2713, 0.9129], ["O", 0.622, 0.1111, 0.9809], ["N", 0.6064, 0.581, 0.4785], ["O", 0.2908, 0.0104, 0.7491], ["N", 0.5005, 0.2838, 0.5532], ["Ti", 0.4592, 0.8654, 0.5376], ["Ti", 0.4016, 0.8606, 0.6779], ["O", 0.5179, 0.4816, 0.6958], ["Ti", 0.4093, 0.2562, 0.8957], ["N", 0.0429, 0.9168, 0.7347], ["O", 0.7596, 0.237, 0.9162], ["O", 0.0308, 0.07, 0.5198], ["Ti", 0.4383, 0.655, 0.5959], ["O", 0.3783, 0.2409, 0.781], ["O", 0.8055, 0.8918, 0.7863], ["Ti", 0.4226, 0.1086, 0.7449], ["N", 0.6075, 0.3405, 0.6365], ["O", 0.7427, 0.8189, 0.6127], ["N", 0.7556, 0.7629, 0.885], ["O", 0.3995, 0.8934, 0.4792], ["N", 0.0995, 0.2483, 0.7635], ["Ti", 0.1074, 0.6883, 0.5369], ["O", 0.3703, 0.8863, 0.979], ["O", 0.93, 0.8026, 0.9652], ["O", 0.8905, 0.6939, 0.7344], ["O", 0.0464, 0.8329, 0.5548], ["O", 0.535, 0.7296, 0.9457], ["O", 0.2091, 0.0956, 0.9814], ["O", 0.4245, 0.0486, 0.5545], ["N", 0.8247, 0.8968, 0.7], ["O", 0.6144, 0.9301, 0.5392], ["O", 0.3393, 0.8511, 0.5794], ["N", 0.5791, 0.1118, 0.4828], ["Ti", 0.1127, 0.2251, 0.5521], ["N", 0.5135, 0.3088, 0.9407], ["Ti", 0.7536, 0.7804, 0.74], ["Ti", 0.9454, 0.5295, 0.667], ["N", 0.2456, 0.8201, 0.6955], ["O", 0.2426, 0.7252, 0.5078], ["N", 0.9855, 0.9224, 0.638], ["Ti", 0.198, 0.4409, 0.8847], ["Ti", 0.3515, 0.3473, 0.5417], ["Ti", 0.203, 0.8712, 0.7531], ["Ti", 0.6975, 0.8417, 0.835], ["Ti", 0.6565, 0.6522, 0.9194], ["Ti", 0.8995, 0.9943, 0.7539], ["O", 0.8523, 0.9858, 0.5752], ["O", 0.491, 0.8931, 0.7225], ["O", 0.1126, 0.6375, 0.9786], ["O", 0.0586, 0.2253, 0.6784], ["Ti", 0.5434, 0.0482, 0.8473], ["N", 0.4711, 0.5159, 0.7902], ["O", 0.4259, 0.1023, 0.8852], ["Ti", 0.2371, 0.4879, 0.6093], ["Ti", 0.6451, 0.6138, 0.5376], ["O", 0.8589, 0.429, 0.4761]]}, "structure_after_r2scan": {"lattice_angstrom": [[11.361, 0.0, 0.0], [0.0, 11.361, 0.0], [0.0, 0.0, 30.935]], "sites_fractional": [["Ge", 0.9758, 0.0112, 0.4692], ["Ge", 0.2786, 0.2858, 0.458], ["Ge", 0.9801, 0.5084, 0.453], ["Ge", 0.2807, 0.7804, 0.4578], ["Ge", 0.4976, 0.0063, 0.4487], ["Ge", 0.6963, 0.2036, 0.461], ["Ge", 0.4871, 0.4919, 0.4529], ["Ge", 0.7111, 0.6952, 0.4605], ["Ge", 0.123, 0.38, 0.4154], ["Ge", 0.364, 0.1323, 0.4099], ["Ge", 0.1157, 0.8865, 0.4213], ["Ge", 0.3745, 0.6315, 0.4107], ["Ge", 0.6174, 0.3637, 0.4136], ["Ge", 0.8649, 0.1292, 0.4163], ["Ge", 0.6255, 0.8629, 0.4147], ["Ge", 0.8613, 0.6276, 0.4079], ["Ge", 0.9972, 0.2509, 0.3692], ["Ge", 0.2406, 0.9984, 0.3682], ["Ge", 0.0009, 0.7556, 0.369], ["Ge", 0.2463, 0.5023, 0.3674], ["Ge", 0.498, 0.2465, 0.365], ["Ge", 0.7515, 0.9948, 0.3688], ["Ge", 0.5012, 0.7507, 0.3654], ["Ge", 0.7424, 0.4909, 0.3664], ["Ge", 0.125, 0.125, 0.3213], ["Ge", 0.375, 0.375, 0.3213], ["Ge", 0.125, 0.625, 0.3213], ["Ge", 0.375, 0.875, 0.3213], ["Ge", 0.625, 0.125, 0.3213], ["Ge", 0.875, 0.375, 0.3213], ["Ge", 0.625, 0.625, 0.3213], ["Ge", 0.875, 0.875, 0.3213], ["Ge", 0.0, 0.0, 0.2754], ["Ge", 0.25, 0.25, 0.2754], ["Ge", 0.0, 0.5, 0.2754], ["Ge", 0.25, 0.75, 0.2754], ["Ge", 0.5, 0.0, 0.2754], ["Ge", 0.75, 0.25, 0.2754], ["Ge", 0.5, 0.5, 0.2754], ["Ge", 0.75, 0.75, 0.2754], ["Ge", 0.125, 0.375, 0.2295], ["Ge", 0.375, 0.125, 0.2295], ["Ge", 0.125, 0.875, 0.2295], ["Ge", 0.375, 0.625, 0.2295], ["Ge", 0.625, 0.375, 0.2295], ["Ge", 0.875, 0.125, 0.2295], ["Ge", 0.625, 0.875, 0.2295], ["Ge", 0.875, 0.625, 0.2295], ["Ge", 0.0, 0.25, 0.1836], ["Ge", 0.25, 0.0, 0.1836], ["Ge", 0.0, 0.75, 0.1836], ["Ge", 0.25, 0.5, 0.1836], ["Ge", 0.5, 0.25, 0.1836], ["Ge", 0.75, 0.0, 0.1836], ["Ge", 0.5, 0.75, 0.1836], ["Ge", 0.75, 0.5, 0.1836], ["Ge", 0.125, 0.125, 0.1377], ["Ge", 0.375, 0.375, 0.1377], ["Ge", 0.125, 0.625, 0.1377], ["Ge", 0.375, 0.875, 0.1377], ["Ge", 0.625, 0.125, 0.1377], ["Ge", 0.875, 0.375, 0.1377], ["Ge", 0.625, 0.625, 0.1377], ["Ge", 0.875, 0.875, 0.1377], ["Ge", 0.0007, 0.9991, 0.0919], ["Ge", 0.2542, 0.2497, 0.0904], ["Ge", 0.01, 0.4924, 0.0933], ["Ge", 0.2527, 0.7449, 0.0916], ["Ge", 0.5112, 0.997, 0.0918], ["Ge", 0.749, 0.2498, 0.0924], ["Ge", 0.498, 0.5007, 0.089], ["Ge", 0.7504, 0.7495, 0.0917], ["Ge", 0.132, 0.3748, 0.0419], ["Ge", 0.3963, 0.134, 0.0483], ["Ge", 0.1301, 0.8751, 0.0481], ["Ge", 0.3719, 0.6247, 0.04], ["Ge", 0.6302, 0.3769, 0.0449], ["Ge", 0.8718, 0.122, 0.0471], ["Ge", 0.6327, 0.8728, 0.042], ["Ge", 0.8867, 0.6239, 0.0528], ["Ge", 0.9782, 0.264, 0.0043], ["Ge", 0.2846, 0.9855, 0.0119], ["Ge", 0.0166, 0.734, 0.0062], ["Ge", 0.2205, 0.5267, 0.9916], ["Ge", 0.5324, 0.2361, 0.996], ["Ge", 0.7396, 0.0186, 0.9963], ["Ge", 0.4773, 0.7778, 0.998], ["Ge", 0.7835, 0.4896, 0.0071], ["N", 0.8761, 0.3792, 0.981], ["O", 0.7029, 0.0272, 0.8569], ["Ti", 0.1481, 0.1376, 0.9306], ["O", 0.251, 0.4866, 0.9373], ["Ti", 0.1407, 0.3063, 0.7115], ["O", 0.2805, 0.6429, 0.6261], ["O", 0.7565, 0.2295, 0.5148], ["O", 0.8764, 0.3412, 0.8003], ["N", 0.6273, 0.7344, 0.7864], ["O", 0.9868, 0.1483, 0.5946], ["N", 0.9713, 0.5758, 0.8169], ["O", 0.1222, 0.5579, 0.5735], ["Ti", 0.9456, 0.4339, 0.8453], ["O", 0.9279, 0.1867, 0.8643], ["O", 0.6147, 0.1022, 0.6053], ["O", 0.4884, 0.7503, 0.644], ["O", 0.8032, 0.1096, 0.6532], ["N", 0.7593, 0.7185, 0.5192], ["Ti", 0.3459, 0.4322, 0.7065], ["N", 0.5467, 0.2932, 0.8609], ["Ti", 0.9707, 0.1969, 0.8021], ["O", 0.8146, 0.4154, 0.8822], ["O", 0.7814, 0.5431, 0.6616], ["N", 0.1383, 0.6653, 0.7679], ["O", 0.2495, 0.4273, 0.7593], ["O", 0.5997, 0.5148, 0.897], ["Ti", 0.6381, 0.1752, 0.6593], ["Ti", 0.7458, 0.3086, 0.7613], ["N", 0.0023, 0.2002, 0.9496], ["O", 0.0988, 0.3539, 0.8341], ["Ti", 0.6381, 0.3552, 0.9026], ["Ti", 0.9355, 0.2162, 0.642], ["N", 0.5891, 0.5792, 0.6041], ["N", 0.5374, 0.8648, 0.8492], ["Ti", 0.5782, 0.5694, 0.7543], ["O", 0.8527, 0.1493, 0.759], ["O", 0.3473, 0.7595, 0.7877], ["Ti", 0.4849, 0.8408, 0.7876], ["O", 0.9825, 0.0296, 0.8036], ["Ti", 0.6453, 0.6909, 0.646], ["O", 0.031, 0.426, 0.9017], ["O", 0.8447, 0.9304, 0.4851], ["O", 0.6453, 0.6845, 0.706], ["Ti", 0.1023, 0.6795, 0.8347], ["Ti", 0.9019, 0.3219, 0.9245], ["O", 0.3288, 0.351, 0.8484], ["O", 0.6064, 0.2687, 0.7808], ["Ti", 0.7677, 0.8826, 0.5328], ["N", 0.5005, 0.0203, 0.7914], ["O", 0.9944, 0.3173, 0.5361], ["Ti", 0.8176, 0.0852, 0.8931], ["Ti", 0.5602, 0.1228, 0.5496], ["N", 0.3437, 0.6021, 0.7198], ["Ti", 0.9844, 0.813, 0.6922], ["N", 0.3885, 0.4739, 0.5814], ["O", 0.2088, 0.3188, 0.5843], ["Ti", 0.3054, 0.5862, 0.776], ["Ti", 0.0021, 0.5827, 0.7571], ["O", 0.9281, 0.9513, 0.8778], ["N", 0.2341, 0.2277, 0.5102], ["O", 0.7383, 0.285, 0.7002], ["Ti", 0.0863, 0.9804, 0.8496], ["O", 0.019, 0.7313, 0.8829], ["O", 0.7946, 0.9916, 0.9437], ["O", 0.167, 0.1243, 0.8345], ["N", 0.3772, 0.4022, 0.4832], ["O", 0.7108, 0.4465, 0.5539], ["O", 0.9925, 0.4444, 0.7193], ["Ti", 0.5664, 0.4054, 0.5886], ["N", 0.213, 0.4566, 0.6686], ["Ti", 0.6724, 0.4314, 0.6851], ["Ti", 0.4736, 0.3447, 0.809], ["O", 0.2101, 0.57, 0.8507], ["Ti", 0.9021, 0.8119, 0.908], ["Ti", 0.2151, 0.2565, 0.8062], ["Ti", 0.3186, 0.9909, 0.5969], ["Ti", 0.2092, 0.6435, 0.6799], ["Ti", 0.0184, 0.9639, 0.5807], ["O", 0.7374, 0.5853, 0.9651], ["O", 0.1722, 0.0401, 0.5845], ["O", 0.2948, 0.2686, 0.7037], ["Ti", 0.8211, 0.9426, 0.641], ["O", 0.1433, 0.8521, 0.8209], ["O", 0.9385, 0.3766, 0.6315], ["N", 0.4963, 0.7016, 0.5421], ["N", 0.7068, 0.4702, 0.7481], ["O", 0.0232, 0.612, 0.493], ["O", 0.3711, 0.988, 0.6516], ["O", 0.1409, 0.9949, 0.9044], ["Ti", 0.8399, 0.3597, 0.5281], ["N", 0.0354, 0.6484, 0.6731], ["O", 0.5347, 0.1292, 0.7003], ["O", 0.2394, 0.265, 0.9123], ["O", 0.6144, 0.1062, 0.9859], ["N", 0.608, 0.5747, 0.48], ["O", 0.2905, 0.994, 0.7484], ["N", 0.5002, 0.2764, 0.5537], ["Ti", 0.4609, 0.8565, 0.5369], ["Ti", 0.3936, 0.8492, 0.681], ["O", 0.5185, 0.4702, 0.7006], ["Ti", 0.4077, 0.249, 0.8969], ["N", 0.0397, 0.9044, 0.7371], ["O", 0.7551, 0.2259, 0.9181], ["O", 0.0317, 0.062, 0.5188], ["Ti", 0.4324, 0.6447, 0.5951], ["O", 0.374, 0.2238, 0.7821], ["O", 0.797, 0.8863, 0.7878], ["Ti", 0.4227, 0.0924, 0.7468], ["N", 0.6071, 0.3305, 0.6377], ["O", 0.7301, 0.8053, 0.6221], ["N", 0.7546, 0.7494, 0.8858], ["O", 0.3993, 0.8871, 0.4792], ["N", 0.0982, 0.234, 0.7638], ["Ti", 0.1071, 0.6782, 0.5358], ["O", 0.3716, 0.8853, 0.9813], ["O", 0.9294, 0.7985, 0.966], ["O", 0.8865, 0.6899, 0.7385], ["O", 0.0464, 0.8207, 0.5547], ["O", 0.534, 0.7264, 0.9488], ["O", 0.2167, 0.0938, 0.9791], ["O", 0.4191, 0.0418, 0.5542], ["N", 0.8224, 0.8907, 0.7022], ["O", 0.6112, 0.9278, 0.5376], ["O", 0.3458, 0.8402, 0.5805], ["N", 0.5801, 0.1084, 0.4832], ["Ti", 0.1107, 0.2119, 0.5499], ["N", 0.5098, 0.3008, 0.9427], ["Ti", 0.751, 0.774, 0.7418], ["Ti", 0.9426, 0.5097, 0.6672], ["N", 0.2368, 0.8047, 0.6967], ["O", 0.2449, 0.717, 0.5084], ["N", 0.9806, 0.9102, 0.6389], ["Ti", 0.1943, 0.4275, 0.8859], ["Ti", 0.3509, 0.3371, 0.541], ["Ti", 0.198, 0.8592, 0.7542], ["Ti", 0.6952, 0.8293, 0.8371], ["Ti", 0.6525, 0.6461, 0.9218], ["Ti", 0.8935, 0.9867, 0.7556], ["O", 0.8473, 0.9631, 0.5751], ["O", 0.4892, 0.8746, 0.7248], ["O", 0.1123, 0.6343, 0.98], ["O", 0.055, 0.2038, 0.6785], ["Ti", 0.5358, 0.0275, 0.8503], ["N", 0.466, 0.5055, 0.792], ["O", 0.4228, 0.0944, 0.887], ["Ti", 0.2303, 0.4745, 0.607], ["Ti", 0.6462, 0.6095, 0.5383], ["O", 0.8601, 0.4269, 0.4768]]}, "definitions": "The barrier for holes is the channel's valence edge less the insulator's, and that for electrons is the insulator's conduction edge less the channel's. By our own rule, the glass's valence edge passes over one filled level for every 20 anions, which in oxides usually puts it 0.2 to 0.7 eV under the highest, and with nitrogen can put it further. Its conduction edge passes over up to as many empty levels that are spread over fewer than ten atoms.", "run_times": ["r²SCAN and HSE06 on the channel's crystal in our DFT code (8 atoms): 44 s on 16 vCPUs (Intel Xeon).", "melt, quench and vibrations of the glass with PET-MAD, 6 runs (107 atoms): 1,959 to 2,448 s each on 4 vCPUs (AMD EPYC).", "r²SCAN relaxation of the glass in our DFT code, 6 runs (107 atoms): 174 to 356 s each on 16 vCPUs (AMD EPYC).", "levels of the glass in our DFT code, once with HSE06 and twice with dielectric-dependent PBE0, 6 runs (107 atoms): 289 to 565 s each on 16 vCPUs (AMD EPYC).", "melt and quench of the insulator on the channel with PET-MAD, 10 runs (236 atoms): 527 to 1,369 s each on 16 vCPUs (AMD EPYC, Intel Xeon).", "r²SCAN relaxation of the stack in our DFT code, 10 runs (236 atoms): 321 to 758 s each on 16 vCPUs (AMD EPYC, Intel Xeon)."]}